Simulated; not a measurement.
{"molecule": "GaH(OH)2", "what": "The cross section and rate for the ionisation of hydridodihydroxogallium by electrons, with its polarisability, in the gas", "formula": "H3GaO2", "ligands": {"OH": "hydroxo"}, "about": "Each species is calculated as one molecule in vacuum, in its lowest form found. Molecules are chosen to fill series, and some have never been made.", "series": ["The ions of MH(OH)2, in the gas", "The ions of Ga(OH)2X, in the gas", "The ions of GaHX2, in the gas", "The ions of GaH₃₋ₙ(OH)ₙ, in the gas", "The ions of GaH(OH)ₙ, in the gas"], "method": {"structure": "The lowest form found of the neutral, a singlet, from starts that the learned potential OrbMol-v2 proposed. It was relaxed in ωB97X-D3(BJ), in PySCF.", "cross_section": "The binary-encounter-Bethe (BEB) model of Kim and Rudd (Phys. Rev. A 50, 3954), a formula with no fitted constant, on the binding and kinetic energies of Hartree–Fock orbitals from PySCF 2.15.1. Those are in def2-TZVP. The level with the largest share (99%) of the orbital that ωB97X-D3(BJ)'s ion lacks is moved to ωB97M-V's vertical ionisation energy, as is any that lies above that, and the others keep Hartree–Fock's energies, which are often too deep. The rates depend strongly on those levels, so they're rougher than the peak. It's the total over all the ions that a collision gives, but leaves out excitation followed by autoionisation. Orbitals of like energies are listed together. Atoms beyond Ne have that basis uncontracted, and SBKJC core potentials, after Huo and Kim (Chem. Phys. Lett. 319, 576). Ionisation from those cores is left out.", "on_G₀W₀'s_levels": "The same sum, on ωB97X-D3(BJ)'s orbitals in that basis, with their binding energies from PySCF's G₀W₀ (density-fitted, by analytic continuation), and with no level moved. Each estimates a band of the photoelectron spectrum, without spin–orbit coupling, though beyond about 20 eV a real band often breaks up into satellites. Levels that DFT puts deeper than 40 eV only keep DFT's energies, and are marked so. A level's make-up is Löwdin's, in the free atoms' orbitals.", "dipole_and_polarisability": "ωB97M-V without its VV10 term, in PySCF, with all electrons in x2c-TZVPPall and diffuse functions. The polarisability is the electronic part alone, from the dipole in small static fields."}, "checks_against_measurements": ["On 13 measured peak cross sections of main-group molecules (etchants, CO2 and halides of Si, Ga, Ge and Sn), BEB on Hartree–Fock's levels is off by a mean of 1.54 Å² (20.6%), and it misses the limits that were set beforehand (20% in values, 50% in their differences, and 85% of those with the right sign). Its mean signed error is -9.8%, and its largest is 3.71 Å². Its differences between related molecules are 38% off, and 10 of the 11 that are clearly not zero have the right sign. On those 13, BEB on G₀W₀'s levels is off by 22.7%, and misses the limits too. On 7 more (alcohols, oxides of nitrogen and C2H2), which are too few to judge, the two are off by 12.5% and 20.6%, or 16.1% and 19.5% with a rough value for SiMe4.", "The rates, and the cross sections away from the peak, aren't checked.", "On 240 measured photoelectron bands up to 20 eV, of 50 small closed-shell molecules with no metal (matched in order), G₀W₀ is off by a mean of 0.24 eV (1.6%) and at most 1.0 eV, which passes the limit of 3% that was set beforehand. On 58 measured first bands of closed shells, many with heavy atoms, G₀W₀ is off by a mean of 0.15 eV (1.3%) and at most 0.5 eV, which passes the limit of 3% that was set beforehand. Radicals' aren't checked.", "On 16 measured polarisabilities (of hydrides, halides, three metallocenes and OsO4), ωB97M-V is off by a mean of 0.31 Å³ (3.6%), which passes the limit of 6% that was set beforehand, as do its trends. It had no case like this one, so this counts as unchecked."], "vertical_ionisation_energy_eV": {"ωB97M-V": 11.4, "PBE0-D3(BJ)": 11.02, "r²SCAN-D4": 10.78, "B2GP-PLYP-D3(BJ)": 11.4, "CCSD(T)": 11.58}, "Hartree–Fock_orbitals_[binding_eV,kinetic_eV,electrons]": [[12.8, 42.5, 2], [13.0, 62.1, 2, "moved to the ionisation energy"], [13.7, 56.2, 2], [13.7, 63.9, 2], [15.3, 45.9, 2], [17.6, 55.7, 2], [18.5, 47.6, 2], [32.1, 330.8, 6], [32.4, 351.8, 4], [35.6, 104.6, 2], [35.7, 92.6, 2], [123.5, 166.7, 6], [179.4, 88.5, 2], [558.9, 794.5, 4]], "BEB_cross_section_Å²": {"12 eV": 0.0365, "15 eV": 0.484, "20 eV": 1.75, "30 eV": 3.78, "50 eV": 5.75, "70 eV": 6.44, "100 eV": 6.61, "200 eV": 5.77, "500 eV": 3.76, "1000 eV": 2.41}, "its_peak": {"eV": 94, "Å²": 6.62}, "BEB_rate_coefficient_for_Maxwellian_electrons_m³_per_s": {"kT = 2 eV": {"value": 6.6e-17, "with_the_methods'_highest_and_lowest_ionisation_energies": [6.3e-17, 8.1e-17]}, "kT = 3 eV": {"value": 7.4e-16, "with_the_methods'_highest_and_lowest_ionisation_energies": [7.1e-16, 8.3e-16]}, "kT = 5 eV": {"value": 6e-15, "with_the_methods'_highest_and_lowest_ionisation_energies": [5.9e-15, 6.4e-15]}, "kT = 10 eV": {"value": 3.7e-14, "with_the_methods'_highest_and_lowest_ionisation_energies": [3.7e-14, 3.8e-14]}}, "on_G₀W₀'s_levels": {"G₀W₀_levels_[binding_eV,kinetic_eV,electrons,make-up]": [[11.6, 64.8, 2, "99% O 2p"], [12.0, 55.2, 2, "61% O 2p, 26% H 1s"], [12.2, 56.1, 2, "88% O 2p"], [12.4, 65.0, 2, "86% O 2p"], [14.2, 43.6, 2, "44% O 2p, 25% H 1s"], [16.4, 61.0, 2, "69% O 2p"], [17.4, 47.4, 2, "59% O 2p, 23% Ga 4s"], [26.6, 336.5, 4, "93% Ga 3d"], [27.0, 351.1, 6, "99% Ga 3d"], [30.7, 83.9, 4, "70% O 2s"], [105.6, 165.5, 6, "100% Ga 3p", "DFT's"], [156.4, 87.9, 2, "99% Ga 3s", "DFT's"], [522.6, 793.9, 4, "100% O 1s", "DFT's"]], "BEB_cross_section_Å²": {"12 eV": 0.0276, "15 eV": 0.729, "20 eV": 2.18, "30 eV": 4.34, "50 eV": 6.51, "70 eV": 7.23, "100 eV": 7.39, "200 eV": 6.45, "500 eV": 4.2, "1000 eV": 2.7}, "its_peak": {"eV": 92, "Å²": 7.41}, "BEB_rate_coefficient_for_Maxwellian_electrons_m³_per_s": {"kT = 2 eV": 9.4e-17, "kT = 3 eV": 9.8e-16, "kT = 5 eV": 7.5e-15, "kT = 10 eV": 4.3e-14}, "agreement": "Its first level, at 11.56 eV, is 1% above ωB97M-V's vertical ionisation energy. Its peak is 12% above that on Hartree–Fock's levels, and its rate at kT = 3 eV is 32% above theirs."}, "in_ωB97M-V": {"dipole_moment_D": 1.83, "mean_polarisability_Å³": 5.47}, "atoms_in_ωB97X-D3(BJ)_Å": "Ga 0.000 0.000 0.000; H 0.369 0.913 -1.189; O 0.837 -0.037 1.579; H 1.572 0.572 1.673; O -1.348 -1.158 -0.089; H -1.470 -1.658 0.722", "run_times": ["ωB97X-D3(BJ) relaxations of a neutral species, with its vibrations, and its single points in four functionals and with spin–orbit coupling, and its ions at that structure, its Hartree–Fock orbitals and its dipole in small fields, in PySCF (6 atoms): 256 s on 4 vCPUs (AMD EPYC).", "ωB97X-D3(BJ) single points of a neutral and its cation, with the neutral's Hartree–Fock orbitals and G0W0 levels, in PySCF (6 atoms): 30 s on 4 vCPUs (AMD EPYC)."]}